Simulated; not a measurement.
{"material": "amorphous Si₀.₈Sn₀.₂O₂ on 4H-SiC", "family": "amorphous insulators on GaN and silicon carbide", "design": {"channel": "4H-SiC", "host": "Si", "guest": "Sn", "share": 0.2, "nitrogen": 0}, "what": "one periodic stack of amorphous Si₀.₈Sn₀.₂O₂ and 4H-SiC(0001), with two interfaces", "formula": "Sn7C120H24O82Si148", "method": "Quenched from the melt with the learned potential PET-MAD, and partly relaxed in r²SCAN with the channel's inner planes held. The barriers use this stack's line-up, HSE06 edges for the channel, and dielectric-dependent PBE0 edges for the vibrating glass. The channel is two mirrored halves, whose backs are capped with hydrogen and face each other across a gap.", "check_against_measurements": {"summary": "Barriers for holes were compared with 18 photoemission values from three groups, mostly of simple oxides on GaN. A change of insulator within one group's values was 0.63 eV off, against 1.03 eV for predicting no change, but among the metal oxides alone it was hardly better than predicting no change. Barriers for electrons failed the same check (1.6 eV off, no better than no change), and oxynitrides, the interface's own dipole and the other properties are unchecked.", "properties": {"barrier for holes": {"bar": "missed, with an error in a change of 0.63 eV, where 0.5 was allowed and predicting no change gives 1.03", "least_change_taken_as_resolved": "0.65 eV"}}, "failed": {"barrier for electrons": "an error in a change of 1.63 eV, against a bar of 0.50 and 1.60 for predicting no change"}}, "known_limit": "Against 12 measured cases on GaN and SiC, ten of this method's conduction edges were within about 0.8 eV, as often high as low. MgO's was about 3 eV too low, and that of an oxide of Al and Ti 1.5 eV too high. So a change in the barrier for electrons between insulators was no better than predicting none.", "caveats": ["By our own rule, a cell is partly crystallised if its cations' strongest Bragg peak is over half a perfect crystal's. Glassy ones have 0.15 to 0.4 of it, and some lie between.", "The hybrid's gaps of these glasses can miss those of real films by about 2 eV either way. Silica's is 9.9 eV against a measured 8.9 (Afanas'ev and Stesmans, 2000), and MgO's barriers on GaN are 2.3 eV for holes and 0.1 for electrons, against a measured 1.2 and 2.8 (Supardan and colleagues, 2019)."], "against_photoemission": "This very pair wasn't compared. In the check's SiO₂ on 4H-SiC, the insulator's conduction edge over the channel's valence edge is 0.13 eV above one group's measured value, and the barrier for holes is 0.88 eV above one group's measured value. This design may miss by another amount.", "quench_ps": 13.8, "partly_crystallised": false, "strongest_bragg_peak_of_the_cations": 0.307, "barriers_ev": {"electrons": 0.08, "holes": 4.121}, "r2scan_gap_at_one_k_point_ev": 2.297, "largest_force_left_ev_angstrom": 0.089, "structure_from_learned_potential": {"lattice_angstrom": [[9.228, 5.328, 0.0], [-9.228, 5.328, 0.0], [0.0, 0.0, 46.392]], "sites_fractional": [["Si", 0.9964, 0.5015, 0.5904], ["Si", 0.1666, 0.835, 0.5917], ["Si", 0.0043, 0.0084, 0.592], ["Si", 0.1642, 0.3343, 0.5899], ["Si", 0.3347, 0.6684, 0.5903], ["Si", 0.3345, 0.1659, 0.591], ["Si", 0.4993, 0.5022, 0.5904], ["Si", 0.666, 0.8342, 0.5893], ["Si", 0.4964, 0.0009, 0.5917], ["Si", 0.6683, 0.339, 0.5903], ["Si", 0.8327, 0.6688, 0.5892], ["Si", 0.8262, 0.1659, 0.5915], ["C", 0.1664, 0.6674, 0.5781], ["C", 0.3318, 0.9993, 0.5769], ["C", 0.169, 0.1696, 0.577], ["C", 0.3317, 0.5006, 0.5768], ["C", 0.4997, 0.8366, 0.5768], ["C", 0.4996, 0.3355, 0.5778], ["C", 0.6658, 0.6675, 0.5762], ["C", 0.8341, 0.0026, 0.5781], ["C", 0.6628, 0.1681, 0.5776], ["C", 0.8334, 0.5029, 0.5754], ["C", 0.0008, 0.8384, 0.5783], ["C", 0.9954, 0.333, 0.5777], ["Si", 0.1667, 0.667, 0.5368], ["Si", 0.333, 0.9996, 0.5366], ["Si", 0.1671, 0.1669, 0.5365], ["Si", 0.333, 0.4999, 0.5363], ["Si", 0.4997, 0.8341, 0.5364], ["Si", 0.4998, 0.3338, 0.5367], ["Si", 0.6664, 0.6664, 0.536], ["Si", 0.8338, 0.0006, 0.5368], ["Si", 0.6658, 0.1668, 0.5367], ["Si", 0.8333, 0.5002, 0.5358], ["Si", 0.0006, 0.8349, 0.5369], ["Si", 0.9987, 0.3331, 0.5367], ["C", 0.1667, 0.5, 0.523], ["C", 0.3333, 0.8333, 0.523], ["C", 0.1667, 1.0, 0.523], ["C", 0.3333, 0.3333, 0.523], ["C", 0.5, 0.6667, 0.523], ["C", 0.5, 0.1667, 0.523], ["C", 0.6667, 0.5, 0.523], ["C", 0.8333, 0.8333, 0.523], ["C", 0.6667, 1.0, 0.523], ["C", 0.8333, 0.3333, 0.523], ["C", 0.0, 0.6667, 0.523], ["C", 0.0, 0.1667, 0.523], ["Si", 0.1667, 0.5, 0.4822], ["Si", 0.3333, 0.8333, 0.4822], ["Si", 0.1667, 1.0, 0.4822], ["Si", 0.3333, 0.3333, 0.4822], ["Si", 0.5, 0.6667, 0.4822], ["Si", 0.5, 0.1667, 0.4822], ["Si", 0.6667, 0.5, 0.4822], ["Si", 0.8333, 0.8333, 0.4822], ["Si", 0.6667, 1.0, 0.4822], ["Si", 0.8333, 0.3333, 0.4822], ["Si", 0.0, 0.6667, 0.4822], ["Si", 0.0, 0.1667, 0.4822], ["C", 0.1667, 0.6667, 0.4686], ["C", 0.3333, 0.0, 0.4686], ["C", 0.1667, 0.1667, 0.4686], ["C", 0.3333, 0.5, 0.4686], ["C", 0.5, 0.8333, 0.4686], ["C", 0.5, 0.3333, 0.4686], ["C", 0.6667, 0.6667, 0.4686], ["C", 0.8333, 0.0, 0.4686], ["C", 0.6667, 0.1667, 0.4686], ["C", 0.8333, 0.5, 0.4686], ["C", 0.0, 0.8333, 0.4686], ["C", 0.0, 0.3333, 0.4686], ["Si", 0.1667, 0.6667, 0.4279], ["Si", 0.3333, 0.0, 0.4279], ["Si", 0.1667, 0.1667, 0.4279], ["Si", 0.3333, 0.5, 0.4279], ["Si", 0.5, 0.8333, 0.4279], ["Si", 0.5, 0.3333, 0.4279], ["Si", 0.6667, 0.6667, 0.4279], ["Si", 0.8333, 0.0, 0.4279], ["Si", 0.6667, 0.1667, 0.4279], ["Si", 0.8333, 0.5, 0.4279], ["Si", 0.0, 0.8333, 0.4279], ["Si", 0.0, 0.3333, 0.4279], ["C", 1.0, 0.5, 0.4144], ["C", 0.1667, 0.8333, 0.4144], ["C", 0.0, 0.0, 0.4144], ["C", 0.1667, 0.3333, 0.4144], ["C", 0.3333, 0.6667, 0.4144], ["C", 0.3333, 0.1667, 0.4144], ["C", 0.5, 0.5, 0.4144], ["C", 0.6667, 0.8333, 0.4144], ["C", 0.5, 1.0, 0.4144], ["C", 0.6667, 0.3333, 0.4144], ["C", 0.8333, 0.6667, 0.4144], ["C", 0.8333, 0.1667, 0.4144], ["Si", 1.0, 0.5, 0.3736], ["Si", 0.1667, 0.8333, 0.3736], ["Si", 0.0, 0.0, 0.3736], ["Si", 0.1667, 0.3333, 0.3736], ["Si", 0.3333, 0.6667, 0.3736], ["Si", 0.3333, 0.1667, 0.3736], ["Si", 0.5, 0.5, 0.3736], ["Si", 0.6667, 0.8333, 0.3736], ["Si", 0.5, 1.0, 0.3736], ["Si", 0.6667, 0.3333, 0.3736], ["Si", 0.8333, 0.6667, 0.3736], ["Si", 0.8333, 0.1667, 0.3736], ["C", 0.1667, 0.6667, 0.36], ["C", 0.3333, 0.0, 0.36], ["C", 0.1667, 0.1667, 0.36], ["C", 0.3333, 0.5, 0.36], ["C", 0.5, 0.8333, 0.36], ["C", 0.5, 0.3333, 0.36], ["C", 0.6667, 0.6667, 0.36], ["C", 0.8333, 0.0, 0.36], ["C", 0.6667, 0.1667, 0.36], ["C", 0.8333, 0.5, 0.36], ["C", 0.0, 0.8333, 0.36], ["C", 0.0, 0.3333, 0.36], ["H", 0.1667, 0.6667, 0.337], ["H", 0.3333, 0.0, 0.337], ["H", 0.1667, 0.1667, 0.337], ["H", 0.3333, 0.5, 0.337], ["H", 0.5, 0.8333, 0.337], ["H", 0.5, 0.3333, 0.337], ["H", 0.6667, 0.6667, 0.337], ["H", 0.8333, 0.0, 0.337], ["H", 0.6667, 0.1667, 0.337], ["H", 0.8333, 0.5, 0.337], ["H", 0.0, 0.8333, 0.337], ["H", 0.0, 0.3333, 0.337], ["Si", 0.001, 0.5015, 0.001], ["Si", 0.1703, 0.8372, 0.9995], ["Si", 0.9985, 0.0023, 0.9974], ["Si", 0.1628, 0.3335, 0.9988], ["Si", 0.3304, 0.6631, 0.0014], ["Si", 0.3345, 0.1703, 0.0006], ["Si", 0.5005, 0.4999, 0.001], ["Si", 0.662, 0.8307, 0.0002], ["Si", 0.4956, 0.0005, 0.999], ["Si", 0.672, 0.339, 0.9998], ["Si", 0.8368, 0.6696, 0.001], ["Si", 0.8321, 0.1669, 0.9995], ["C", 0.1672, 0.6695, 0.0139], ["C", 0.3333, 0.0029, 0.0139], ["C", 0.1644, 0.1674, 0.0124], ["C", 0.3322, 0.4973, 0.0136], ["C", 0.497, 0.834, 0.0132], ["C", 0.5028, 0.3353, 0.0137], ["C", 0.6665, 0.6667, 0.014], ["C", 0.8317, 0.999, 0.0125], ["C", 0.6646, 0.1668, 0.0124], ["C", 0.8353, 0.5027, 0.0143], ["C", 0.0036, 0.8386, 0.0125], ["C", 0.9986, 0.3328, 0.014], ["Si", 0.1667, 0.6674, 0.0544], ["Si", 0.3333, 0.0003, 0.0542], ["Si", 0.1655, 0.1664, 0.0536], ["Si", 0.3328, 0.499, 0.0543], ["Si", 0.4995, 0.8338, 0.0541], ["Si", 0.5008, 0.3337, 0.0544], ["Si", 0.6665, 0.6666, 0.0544], ["Si", 0.8336, 0.9999, 0.0537], ["Si", 0.6662, 0.1666, 0.0537], ["Si", 0.8335, 0.5002, 0.0545], ["Si", 0.0012, 0.8351, 0.0537], ["Si", 0.9998, 0.3329, 0.0542], ["C", 0.1667, 0.5, 0.0677], ["C", 0.3333, 0.8333, 0.0677], ["C", 0.1667, 1.0, 0.0677], ["C", 0.3333, 0.3333, 0.0677], ["C", 0.5, 0.6667, 0.0677], ["C", 0.5, 0.1667, 0.0677], ["C", 0.6667, 0.5, 0.0677], ["C", 0.8333, 0.8333, 0.0677], ["C", 0.6667, 1.0, 0.0677], ["C", 0.8333, 0.3333, 0.0677], ["C", 0.0, 0.6667, 0.0677], ["C", 0.0, 0.1667, 0.0677], ["Si", 0.1667, 0.5, 0.1085], ["Si", 0.3333, 0.8333, 0.1085], ["Si", 0.1667, 1.0, 0.1085], ["Si", 0.3333, 0.3333, 0.1085], ["Si", 0.5, 0.6667, 0.1085], ["Si", 0.5, 0.1667, 0.1085], ["Si", 0.6667, 0.5, 0.1085], ["Si", 0.8333, 0.8333, 0.1085], ["Si", 0.6667, 1.0, 0.1085], ["Si", 0.8333, 0.3333, 0.1085], ["Si", 0.0, 0.6667, 0.1085], ["Si", 0.0, 0.1667, 0.1085], ["C", 0.1667, 0.6667, 0.1221], ["C", 0.3333, 0.0, 0.1221], ["C", 0.1667, 0.1667, 0.1221], ["C", 0.3333, 0.5, 0.1221], ["C", 0.5, 0.8333, 0.1221], ["C", 0.5, 0.3333, 0.1221], ["C", 0.6667, 0.6667, 0.1221], ["C", 0.8333, 0.0, 0.1221], ["C", 0.6667, 0.1667, 0.1221], ["C", 0.8333, 0.5, 0.1221], ["C", 0.0, 0.8333, 0.1221], ["C", 0.0, 0.3333, 0.1221], ["Si", 0.1667, 0.6667, 0.1628], ["Si", 0.3333, 0.0, 0.1628], ["Si", 0.1667, 0.1667, 0.1628], ["Si", 0.3333, 0.5, 0.1628], ["Si", 0.5, 0.8333, 0.1628], ["Si", 0.5, 0.3333, 0.1628], ["Si", 0.6667, 0.6667, 0.1628], ["Si", 0.8333, 0.0, 0.1628], ["Si", 0.6667, 0.1667, 0.1628], ["Si", 0.8333, 0.5, 0.1628], ["Si", 0.0, 0.8333, 0.1628], ["Si", 0.0, 0.3333, 0.1628], ["C", 1.0, 0.5, 0.1763], ["C", 0.1667, 0.8333, 0.1763], ["C", 0.0, 0.0, 0.1763], ["C", 0.1667, 0.3333, 0.1763], ["C", 0.3333, 0.6667, 0.1763], ["C", 0.3333, 0.1667, 0.1763], ["C", 0.5, 0.5, 0.1763], ["C", 0.6667, 0.8333, 0.1763], ["C", 0.5, 1.0, 0.1763], ["C", 0.6667, 0.3333, 0.1763], ["C", 0.8333, 0.6667, 0.1763], ["C", 0.8333, 0.1667, 0.1763], ["Si", 1.0, 0.5, 0.2171], ["Si", 0.1667, 0.8333, 0.2171], ["Si", 0.0, 0.0, 0.2171], ["Si", 0.1667, 0.3333, 0.2171], ["Si", 0.3333, 0.6667, 0.2171], ["Si", 0.3333, 0.1667, 0.2171], ["Si", 0.5, 0.5, 0.2171], ["Si", 0.6667, 0.8333, 0.2171], ["Si", 0.5, 1.0, 0.2171], ["Si", 0.6667, 0.3333, 0.2171], ["Si", 0.8333, 0.6667, 0.2171], ["Si", 0.8333, 0.1667, 0.2171], ["C", 0.1667, 0.6667, 0.2307], ["C", 0.3333, 0.0, 0.2307], ["C", 0.1667, 0.1667, 0.2307], ["C", 0.3333, 0.5, 0.2307], ["C", 0.5, 0.8333, 0.2307], ["C", 0.5, 0.3333, 0.2307], ["C", 0.6667, 0.6667, 0.2307], ["C", 0.8333, 0.0, 0.2307], ["C", 0.6667, 0.1667, 0.2307], ["C", 0.8333, 0.5, 0.2307], ["C", 0.0, 0.8333, 0.2307], ["C", 0.0, 0.3333, 0.2307], ["H", 0.1667, 0.6667, 0.2538], ["H", 0.3333, 0.0, 0.2538], ["H", 0.1667, 0.1667, 0.2538], ["H", 0.3333, 0.5, 0.2538], ["H", 0.5, 0.8333, 0.2538], ["H", 0.5, 0.3333, 0.2538], ["H", 0.6667, 0.6667, 0.2538], ["H", 0.8333, 0.0, 0.2538], ["H", 0.6667, 0.1667, 0.2538], ["H", 0.8333, 0.5, 0.2538], ["H", 0.0, 0.8333, 0.2538], ["H", 0.0, 0.3333, 0.2538], ["O", 0.1497, 0.326, 0.6249], ["O", 0.774, 0.2606, 0.677], ["O", 0.9899, 0.7461, 0.8252], ["Si", 0.7397, 0.1504, 0.7589], ["O", 0.2971, 0.5779, 0.869], ["Si", 0.9445, 0.5987, 0.843], ["O", 0.8315, 0.6533, 0.6243], ["O", 0.3326, 0.7934, 0.9228], ["Si", 0.3319, 0.9202, 0.9426], ["O", 0.8573, 0.1384, 0.7376], ["O", 0.4328, 0.609, 0.9183], ["O", 0.8575, 0.3805, 0.9177], ["Si", 0.3092, 0.6402, 0.9328], ["O", 0.8342, 0.1705, 0.9644], ["Si", 0.0891, 0.1892, 0.6468], ["O", 0.0053, 0.5022, 0.9664], ["Si", 0.6868, 0.8971, 0.856], ["O", 0.0787, 0.9881, 0.9067], ["Si", 0.4569, 0.639, 0.8832], ["O", 0.9607, 0.4651, 0.7134], ["Si", 0.5472, 0.8482, 0.6865], ["O", 0.5787, 0.1183, 0.7469], ["O", 0.5649, 0.8112, 0.8807], ["O", 0.3593, 0.6685, 0.6254], ["O", 0.17, 0.8358, 0.6269], ["O", 0.3188, 0.6404, 0.9666], ["O", 0.3128, 0.1067, 0.7643], ["Si", 0.9117, 0.4713, 0.7834], ["O", 0.539, 0.5554, 0.8721], ["O", 0.5017, 0.5256, 0.6258], ["O", 0.1039, 0.1753, 0.8568], ["O", 0.1549, 0.5166, 0.9161], ["O", 0.843, 0.6787, 0.9663], ["Sn", 0.4502, 0.3275, 0.9367], ["Si", 0.4175, 0.0368, 0.7627], ["Si", 0.6793, 0.6113, 0.8511], ["O", 0.799, 0.5685, 0.8611], ["O", 0.3964, 0.8639, 0.6852], ["O", 0.508, 0.5008, 0.9646], ["Si", 0.2275, 0.1558, 0.8397], ["O", 0.6865, 0.9876, 0.675], ["Sn", 0.3259, 0.993, 0.6496], ["O", 0.6228, 0.5336, 0.8201], ["O", 0.4139, 0.497, 0.7845], ["O", 0.3721, 0.2754, 0.7151], ["Si", 0.2364, 0.1567, 0.6975], ["Si", 0.9796, 0.1776, 0.876], ["O", 0.9636, 0.1763, 0.6683], ["Si", 0.1297, 0.5127, 0.8797], ["O", 0.974, 0.1539, 0.9125], ["Si", 0.833, 0.5127, 0.6376], ["O", 0.4457, 0.0025, 0.7956], ["O", 0.2593, 0.0215, 0.6871], ["Si", 0.4781, 0.4131, 0.8027], ["Si", 0.3552, 0.8032, 0.7197], ["O", 0.814, 0.3071, 0.7733], ["O", 0.1534, 0.0514, 0.8124], ["Si", 0.0321, 0.1871, 0.7379], ["O", 0.7388, 0.7949, 0.7832], ["O", 0.5179, 0.6992, 0.6717], ["Si", 0.8027, 0.1439, 0.6612], ["Sn", 0.5426, 0.3936, 0.7379], ["O", 0.3403, 0.1773, 0.9658], ["Sn", 0.8899, 0.7496, 0.7896], ["O", 0.4585, 0.7805, 0.7817], ["Si", 0.7175, 0.381, 0.9295], ["O", 0.0672, 0.5296, 0.7671], ["O", 0.3246, 0.8967, 0.742], ["O", 0.5677, 0.2535, 0.9167], ["O", 0.0846, 0.105, 0.7153], ["O", 0.0856, 0.1579, 0.7688], ["O", 0.0487, 0.8911, 0.7663], ["O", 0.6487, 0.8131, 0.6242], ["O", 0.2216, 0.2266, 0.6678], ["O", 0.2359, 0.6366, 0.7213], ["Si", 0.9606, 0.997, 0.927], ["O", 0.0628, 0.606, 0.8664], ["O", 0.6434, 0.8121, 0.9655], ["O", 0.1533, 0.3355, 0.9634], ["O", 0.8395, 0.5642, 0.7719], ["O", 0.7458, 0.7866, 0.8471], ["O", 0.3254, 0.0198, 0.9177], ["O", 0.4893, 0.9981, 0.6273], ["O", 0.8092, 0.8578, 0.9179], ["O", 0.5399, 0.3441, 0.779], ["O", 0.0203, 0.0393, 0.6272], ["O", 0.1906, 0.8484, 0.9641], ["O", 0.5857, 0.5919, 0.7313], ["O", 0.6898, 0.3662, 0.6253], ["Si", 0.0935, 0.4964, 0.7341], ["Si", 0.151, 0.0537, 0.7775], ["O", 0.674, 0.5125, 0.9218], ["O", 0.3626, 0.3035, 0.8265], ["O", 0.6834, 0.3705, 0.7166], ["O", 0.3399, 0.1575, 0.6257], ["O", 0.7037, 0.0337, 0.784], ["Si", 0.2488, 0.0877, 0.8987], ["Si", 0.8128, 0.405, 0.6955], ["Si", 0.5054, 0.6714, 0.6375], ["O", 0.5205, 0.8184, 0.7219], ["O", 0.5889, 0.916, 0.8319], ["O", 0.4746, 0.9915, 0.9637], ["O", 0.2795, 0.0834, 0.8644], ["O", 0.9947, 0.009, 0.9614], ["O", 0.8209, 0.0541, 0.8652], ["Si", 0.5492, 0.9304, 0.7993], ["O", 0.8351, 0.5265, 0.6719], ["O", 0.9227, 0.4778, 0.8186], ["O", 0.8024, 0.1528, 0.6263], ["O", 0.6836, 0.3569, 0.9647], ["Sn", 0.9861, 0.3375, 0.9426], ["Sn", 0.55, 0.6815, 0.7643], ["Sn", 0.694, 0.6867, 0.9429], ["O", 0.2997, 0.2561, 0.9073], ["O", 0.9739, 0.5043, 0.6254], ["O", 0.0172, 0.3443, 0.8733], ["O", 0.1204, 0.3605, 0.7322]]}, "structure_after_r2scan": {"lattice_angstrom": [[9.228, 5.328, 0.0], [-9.228, 5.328, 0.0], [0.0, 0.0, 46.392]], "sites_fractional": [["Si", 0.9967, 0.4998, 0.5904], ["Si", 0.1659, 0.8331, 0.5915], ["Si", 0.0048, 0.0071, 0.5918], ["Si", 0.1651, 0.3332, 0.5899], ["Si", 0.335, 0.667, 0.5905], ["Si", 0.3345, 0.1658, 0.5904], ["Si", 0.4994, 0.5008, 0.5902], ["Si", 0.6661, 0.8326, 0.5894], ["Si", 0.497, 0.9995, 0.5916], ["Si", 0.6681, 0.3373, 0.5904], ["Si", 0.8327, 0.6672, 0.5895], ["Si", 0.8267, 0.1642, 0.5917], ["C", 0.1666, 0.666, 0.5783], ["C", 0.3318, 0.9983, 0.5769], ["C", 0.1689, 0.1688, 0.5768], ["C", 0.3318, 0.4994, 0.5769], ["C", 0.5001, 0.8355, 0.5769], ["C", 0.5001, 0.3346, 0.5778], ["C", 0.6665, 0.6665, 0.5763], ["C", 0.8342, 0.0012, 0.5783], ["C", 0.6636, 0.1671, 0.5779], ["C", 0.8335, 0.5015, 0.5756], ["C", 0.0003, 0.8368, 0.5784], ["C", 0.9961, 0.3317, 0.578], ["Si", 0.1668, 0.6666, 0.5369], ["Si", 0.333, 0.9993, 0.5365], ["Si", 0.1671, 0.1667, 0.5364], ["Si", 0.333, 0.4996, 0.5363], ["Si", 0.4997, 0.834, 0.5364], ["Si", 0.5, 0.3337, 0.5366], ["Si", 0.6666, 0.6663, 0.5361], ["Si", 0.8337, 0.0003, 0.5369], ["Si", 0.6659, 0.1666, 0.5368], ["Si", 0.8332, 0.5, 0.5359], ["Si", 0.0003, 0.8345, 0.5369], ["Si", 0.9987, 0.3328, 0.5368], ["C", 0.1667, 0.5, 0.523], ["C", 0.3333, 0.8333, 0.523], ["C", 0.1667, 1.0, 0.523], ["C", 0.3333, 0.3333, 0.523], ["C", 0.5, 0.6667, 0.523], ["C", 0.5, 0.1667, 0.523], ["C", 0.6667, 0.5, 0.523], ["C", 0.8333, 0.8333, 0.523], ["C", 0.6667, 1.0, 0.523], ["C", 0.8333, 0.3333, 0.523], ["C", 0.0, 0.6667, 0.523], ["C", 0.0, 0.1667, 0.523], ["Si", 0.1667, 0.5, 0.4822], ["Si", 0.3333, 0.8333, 0.4822], ["Si", 0.1667, 1.0, 0.4822], ["Si", 0.3333, 0.3333, 0.4822], ["Si", 0.5, 0.6667, 0.4822], ["Si", 0.5, 0.1667, 0.4822], ["Si", 0.6667, 0.5, 0.4822], ["Si", 0.8333, 0.8333, 0.4822], ["Si", 0.6667, 1.0, 0.4822], ["Si", 0.8333, 0.3333, 0.4822], ["Si", 0.0, 0.6667, 0.4822], ["Si", 0.0, 0.1667, 0.4822], ["C", 0.1667, 0.6667, 0.4686], ["C", 0.3333, 0.0, 0.4686], ["C", 0.1667, 0.1667, 0.4686], ["C", 0.3333, 0.5, 0.4686], ["C", 0.5, 0.8333, 0.4686], ["C", 0.5, 0.3333, 0.4686], ["C", 0.6667, 0.6667, 0.4686], ["C", 0.8333, 0.0, 0.4686], ["C", 0.6667, 0.1667, 0.4686], ["C", 0.8333, 0.5, 0.4686], ["C", 0.0, 0.8333, 0.4686], ["C", 0.0, 0.3333, 0.4686], ["Si", 0.1667, 0.6667, 0.4279], ["Si", 0.3333, 0.0, 0.4279], ["Si", 0.1667, 0.1667, 0.4279], ["Si", 0.3333, 0.5, 0.4279], ["Si", 0.5, 0.8333, 0.4279], ["Si", 0.5, 0.3333, 0.4279], ["Si", 0.6667, 0.6667, 0.4279], ["Si", 0.8333, 0.0, 0.4279], ["Si", 0.6667, 0.1667, 0.4279], ["Si", 0.8333, 0.5, 0.4279], ["Si", 0.0, 0.8333, 0.4279], ["Si", 0.0, 0.3333, 0.4279], ["C", 1.0, 0.5, 0.4144], ["C", 0.1667, 0.8333, 0.4144], ["C", 0.0, 0.0, 0.4144], ["C", 0.1667, 0.3333, 0.4144], ["C", 0.3333, 0.6667, 0.4144], ["C", 0.3333, 0.1667, 0.4144], ["C", 0.5, 0.5, 0.4144], ["C", 0.6667, 0.8333, 0.4144], ["C", 0.5, 1.0, 0.4144], ["C", 0.6667, 0.3333, 0.4144], ["C", 0.8333, 0.6667, 0.4144], ["C", 0.8333, 0.1667, 0.4144], ["Si", 1.0, 0.5, 0.3736], ["Si", 0.1667, 0.8333, 0.3736], ["Si", 0.0, 0.0, 0.3736], ["Si", 0.1667, 0.3333, 0.3736], ["Si", 0.3333, 0.6667, 0.3736], ["Si", 0.3333, 0.1667, 0.3736], ["Si", 0.5, 0.5, 0.3736], ["Si", 0.6667, 0.8333, 0.3736], ["Si", 0.5, 1.0, 0.3736], ["Si", 0.6667, 0.3333, 0.3736], ["Si", 0.8333, 0.6667, 0.3736], ["Si", 0.8333, 0.1667, 0.3736], ["C", 0.1667, 0.6667, 0.36], ["C", 0.3333, 0.0, 0.36], ["C", 0.1667, 0.1667, 0.36], ["C", 0.3333, 0.5, 0.36], ["C", 0.5, 0.8333, 0.36], ["C", 0.5, 0.3333, 0.36], ["C", 0.6667, 0.6667, 0.36], ["C", 0.8333, 0.0, 0.36], ["C", 0.6667, 0.1667, 0.36], ["C", 0.8333, 0.5, 0.36], ["C", 0.0, 0.8333, 0.36], ["C", 0.0, 0.3333, 0.36], ["H", 0.1667, 0.6667, 0.337], ["H", 0.3333, 0.0, 0.337], ["H", 0.1667, 0.1667, 0.337], ["H", 0.3333, 0.5, 0.337], ["H", 0.5, 0.8333, 0.337], ["H", 0.5, 0.3333, 0.337], ["H", 0.6667, 0.6667, 0.337], ["H", 0.8333, 0.0, 0.337], ["H", 0.6667, 0.1667, 0.337], ["H", 0.8333, 0.5, 0.337], ["H", 0.0, 0.8333, 0.337], ["H", 0.0, 0.3333, 0.337], ["Si", 0.0011, 0.5006, 0.0011], ["Si", 0.1704, 0.8351, 0.9997], ["Si", 0.9987, 0.0002, 0.9977], ["Si", 0.163, 0.3318, 0.999], ["Si", 0.3308, 0.6617, 0.0014], ["Si", 0.3336, 0.1672, 0.001], ["Si", 0.5004, 0.4977, 0.0009], ["Si", 0.662, 0.8287, 0.0], ["Si", 0.4961, 0.9987, 0.9994], ["Si", 0.672, 0.3374, 1.0], ["Si", 0.8373, 0.6685, 0.0012], ["Si", 0.8319, 0.1651, 0.9996], ["C", 0.1676, 0.6678, 0.0139], ["C", 0.3334, 0.0009, 0.014], ["C", 0.1644, 0.1658, 0.0125], ["C", 0.3327, 0.4961, 0.0135], ["C", 0.4975, 0.8325, 0.0132], ["C", 0.5024, 0.3332, 0.0136], ["C", 0.6665, 0.6649, 0.014], ["C", 0.8316, 0.9972, 0.0124], ["C", 0.6649, 0.1656, 0.0123], ["C", 0.8353, 0.5014, 0.0143], ["C", 0.0041, 0.8372, 0.0127], ["C", 0.9986, 0.3317, 0.014], ["Si", 0.1667, 0.6672, 0.0544], ["Si", 0.3332, 0.9999, 0.0543], ["Si", 0.1653, 0.166, 0.0537], ["Si", 0.3329, 0.4987, 0.0543], ["Si", 0.4995, 0.8334, 0.0541], ["Si", 0.5008, 0.3334, 0.0543], ["Si", 0.6663, 0.6661, 0.0544], ["Si", 0.8334, 0.9995, 0.0536], ["Si", 0.6661, 0.1664, 0.0537], ["Si", 0.8335, 0.5, 0.0545], ["Si", 0.0014, 0.8348, 0.0538], ["Si", 0.9998, 0.3327, 0.0542], ["C", 0.1667, 0.5, 0.0677], ["C", 0.3333, 0.8333, 0.0677], ["C", 0.1667, 1.0, 0.0677], ["C", 0.3333, 0.3333, 0.0677], ["C", 0.5, 0.6667, 0.0677], ["C", 0.5, 0.1667, 0.0677], ["C", 0.6667, 0.5, 0.0677], ["C", 0.8333, 0.8333, 0.0677], ["C", 0.6667, 1.0, 0.0677], ["C", 0.8333, 0.3333, 0.0677], ["C", 0.0, 0.6667, 0.0677], ["C", 0.0, 0.1667, 0.0677], ["Si", 0.1667, 0.5, 0.1085], ["Si", 0.3333, 0.8333, 0.1085], ["Si", 0.1667, 1.0, 0.1085], ["Si", 0.3333, 0.3333, 0.1085], ["Si", 0.5, 0.6667, 0.1085], ["Si", 0.5, 0.1667, 0.1085], ["Si", 0.6667, 0.5, 0.1085], ["Si", 0.8333, 0.8333, 0.1085], ["Si", 0.6667, 1.0, 0.1085], ["Si", 0.8333, 0.3333, 0.1085], ["Si", 0.0, 0.6667, 0.1085], ["Si", 0.0, 0.1667, 0.1085], ["C", 0.1667, 0.6667, 0.1221], ["C", 0.3333, 0.0, 0.1221], ["C", 0.1667, 0.1667, 0.1221], ["C", 0.3333, 0.5, 0.1221], ["C", 0.5, 0.8333, 0.1221], ["C", 0.5, 0.3333, 0.1221], ["C", 0.6667, 0.6667, 0.1221], ["C", 0.8333, 0.0, 0.1221], ["C", 0.6667, 0.1667, 0.1221], ["C", 0.8333, 0.5, 0.1221], ["C", 0.0, 0.8333, 0.1221], ["C", 0.0, 0.3333, 0.1221], ["Si", 0.1667, 0.6667, 0.1628], ["Si", 0.3333, 0.0, 0.1628], ["Si", 0.1667, 0.1667, 0.1628], ["Si", 0.3333, 0.5, 0.1628], ["Si", 0.5, 0.8333, 0.1628], ["Si", 0.5, 0.3333, 0.1628], ["Si", 0.6667, 0.6667, 0.1628], ["Si", 0.8333, 0.0, 0.1628], ["Si", 0.6667, 0.1667, 0.1628], ["Si", 0.8333, 0.5, 0.1628], ["Si", 0.0, 0.8333, 0.1628], ["Si", 0.0, 0.3333, 0.1628], ["C", 1.0, 0.5, 0.1763], ["C", 0.1667, 0.8333, 0.1763], ["C", 0.0, 0.0, 0.1763], ["C", 0.1667, 0.3333, 0.1763], ["C", 0.3333, 0.6667, 0.1763], ["C", 0.3333, 0.1667, 0.1763], ["C", 0.5, 0.5, 0.1763], ["C", 0.6667, 0.8333, 0.1763], ["C", 0.5, 1.0, 0.1763], ["C", 0.6667, 0.3333, 0.1763], ["C", 0.8333, 0.6667, 0.1763], ["C", 0.8333, 0.1667, 0.1763], ["Si", 1.0, 0.5, 0.2171], ["Si", 0.1667, 0.8333, 0.2171], ["Si", 0.0, 0.0, 0.2171], ["Si", 0.1667, 0.3333, 0.2171], ["Si", 0.3333, 0.6667, 0.2171], ["Si", 0.3333, 0.1667, 0.2171], ["Si", 0.5, 0.5, 0.2171], ["Si", 0.6667, 0.8333, 0.2171], ["Si", 0.5, 1.0, 0.2171], ["Si", 0.6667, 0.3333, 0.2171], ["Si", 0.8333, 0.6667, 0.2171], ["Si", 0.8333, 0.1667, 0.2171], ["C", 0.1667, 0.6667, 0.2307], ["C", 0.3333, 0.0, 0.2307], ["C", 0.1667, 0.1667, 0.2307], ["C", 0.3333, 0.5, 0.2307], ["C", 0.5, 0.8333, 0.2307], ["C", 0.5, 0.3333, 0.2307], ["C", 0.6667, 0.6667, 0.2307], ["C", 0.8333, 0.0, 0.2307], ["C", 0.6667, 0.1667, 0.2307], ["C", 0.8333, 0.5, 0.2307], ["C", 0.0, 0.8333, 0.2307], ["C", 0.0, 0.3333, 0.2307], ["H", 0.1667, 0.6667, 0.2538], ["H", 0.3333, 0.0, 0.2538], ["H", 0.1667, 0.1667, 0.2538], ["H", 0.3333, 0.5, 0.2538], ["H", 0.5, 0.8333, 0.2538], ["H", 0.5, 0.3333, 0.2538], ["H", 0.6667, 0.6667, 0.2538], ["H", 0.8333, 0.0, 0.2538], ["H", 0.6667, 0.1667, 0.2538], ["H", 0.8333, 0.5, 0.2538], ["H", 0.0, 0.8333, 0.2538], ["H", 0.0, 0.3333, 0.2538], ["O", 0.1553, 0.3245, 0.6251], ["O", 0.7774, 0.2528, 0.678], ["O", 0.9929, 0.7373, 0.8256], ["Si", 0.7464, 0.1415, 0.7594], ["O", 0.3006, 0.567, 0.8689], ["Si", 0.9498, 0.5902, 0.8434], ["O", 0.8318, 0.6499, 0.6248], ["O", 0.3341, 0.7895, 0.9228], ["Si", 0.3333, 0.9155, 0.9431], ["O", 0.8657, 0.1332, 0.738], ["O", 0.4352, 0.6047, 0.9184], ["O", 0.858, 0.3752, 0.9179], ["Si", 0.3122, 0.637, 0.9329], ["O", 0.8342, 0.1683, 0.9645], ["Si", 0.0953, 0.1874, 0.6468], ["O", 0.0055, 0.5006, 0.9664], ["Si", 0.694, 0.8868, 0.8565], ["O", 0.0805, 0.981, 0.9068], ["Si", 0.4601, 0.6296, 0.8834], ["O", 0.973, 0.4603, 0.7126], ["Si", 0.5546, 0.842, 0.6871], ["O", 0.5853, 0.1118, 0.7478], ["O", 0.5688, 0.8015, 0.8806], ["O", 0.3603, 0.6668, 0.6257], ["O", 0.1686, 0.8338, 0.6269], ["O", 0.3191, 0.6373, 0.9665], ["O", 0.3189, 0.0955, 0.7658], ["Si", 0.9182, 0.4608, 0.7839], ["O", 0.5422, 0.5456, 0.8725], ["O", 0.5017, 0.5226, 0.6258], ["O", 0.1082, 0.1716, 0.8565], ["O", 0.1582, 0.512, 0.9161], ["O", 0.8454, 0.6793, 0.9666], ["Sn", 0.4488, 0.3191, 0.9378], ["Si", 0.4246, 0.0271, 0.7639], ["Si", 0.6834, 0.6, 0.8518], ["O", 0.8028, 0.5557, 0.8612], ["O", 0.4046, 0.8566, 0.687], ["O", 0.5087, 0.4959, 0.9642], ["Si", 0.2305, 0.1485, 0.8401], ["O", 0.6946, 0.982, 0.6759], ["Sn", 0.3252, 0.9945, 0.6479], ["O", 0.6266, 0.5237, 0.8207], ["O", 0.4212, 0.4878, 0.7841], ["O", 0.3766, 0.2628, 0.7161], ["Si", 0.2407, 0.1491, 0.6976], ["Si", 0.9836, 0.1713, 0.8763], ["O", 0.9697, 0.1745, 0.6684], ["Si", 0.1341, 0.5052, 0.88], ["O", 0.9777, 0.1483, 0.9124], ["Si", 0.8329, 0.5087, 0.6378], ["O", 0.4543, 0.9912, 0.7963], ["O", 0.2643, 0.0156, 0.6865], ["Si", 0.4835, 0.404, 0.803], ["Si", 0.3651, 0.795, 0.7208], ["O", 0.8193, 0.2947, 0.7751], ["O", 0.1557, 0.0411, 0.8131], ["Si", 0.0394, 0.179, 0.7383], ["O", 0.7425, 0.7803, 0.7826], ["O", 0.5213, 0.6929, 0.6719], ["Si", 0.8077, 0.1387, 0.6614], ["Sn", 0.5491, 0.3812, 0.7384], ["O", 0.3374, 0.1698, 0.9661], ["Sn", 0.8953, 0.739, 0.7897], ["O", 0.4639, 0.7678, 0.7818], ["Si", 0.7209, 0.3832, 0.9295], ["O", 0.0719, 0.5171, 0.7672], ["O", 0.3327, 0.8869, 0.7432], ["O", 0.5697, 0.2561, 0.9165], ["O", 0.0893, 0.0953, 0.7156], ["O", 0.093, 0.1492, 0.7691], ["O", 0.054, 0.8819, 0.7667], ["O", 0.6483, 0.8104, 0.6244], ["O", 0.2258, 0.2234, 0.6686], ["O", 0.2484, 0.6278, 0.7229], ["Si", 0.9628, 0.9921, 0.9272], ["O", 0.07, 0.6012, 0.8666], ["O", 0.642, 0.8066, 0.9653], ["O", 0.1538, 0.3329, 0.9635], ["O", 0.8468, 0.554, 0.7721], ["O", 0.7527, 0.7757, 0.8479], ["O", 0.3301, 0.0178, 0.9182], ["O", 0.4889, 0.996, 0.6274], ["O", 0.8117, 0.8538, 0.9177], ["O", 0.5467, 0.3345, 0.7796], ["O", 0.0244, 0.038, 0.6272], ["O", 0.1917, 0.8446, 0.9642], ["O", 0.5904, 0.5781, 0.731], ["O", 0.6887, 0.3631, 0.6256], ["Si", 0.1018, 0.4876, 0.7342], ["Si", 0.1565, 0.044, 0.7782], ["O", 0.688, 0.5183, 0.9212], ["O", 0.3656, 0.2939, 0.8262], ["O", 0.6982, 0.3666, 0.7186], ["O", 0.3395, 0.1591, 0.6254], ["O", 0.709, 0.0192, 0.7832], ["Si", 0.2506, 0.0821, 0.8991], ["Si", 0.8215, 0.4, 0.6957], ["Si", 0.5058, 0.6681, 0.6375], ["O", 0.5319, 0.8104, 0.723], ["O", 0.5985, 0.9034, 0.8315], ["O", 0.4756, 0.9884, 0.9639], ["O", 0.282, 0.0773, 0.8649], ["O", 0.9951, 0.0054, 0.9615], ["O", 0.8269, 0.0453, 0.8649], ["Si", 0.5566, 0.9177, 0.7993], ["O", 0.8366, 0.519, 0.6723], ["O", 0.9316, 0.4709, 0.819], ["O", 0.8031, 0.1486, 0.6267], ["O", 0.6822, 0.3551, 0.9646], ["Sn", 0.9864, 0.3354, 0.9434], ["Sn", 0.5546, 0.6713, 0.7632], ["Sn", 0.6969, 0.6842, 0.943], ["O", 0.2999, 0.2499, 0.9078], ["O", 0.9734, 0.5007, 0.6256], ["O", 0.0196, 0.3377, 0.8733], ["O", 0.1293, 0.3521, 0.7327]]}, "definitions": "The barrier for holes is the channel's valence edge less the insulator's, and that for electrons is the insulator's conduction edge less the channel's. By our own rule, the glass's valence edge passes over one filled level for every 20 anions, which in oxides usually puts it 0.2 to 0.7 eV under the highest, and with nitrogen can put it further. Its conduction edge passes over up to as many empty levels that are spread over fewer than ten atoms.", "run_times": ["r²SCAN and HSE06 on the channel's crystal (8 atoms): 8 s on 16 vCPUs (Intel Xeon).", "melt, quench and vibrations of the glass with PET-MAD, 6 runs (120 atoms): 2,360 to 2,807 s each on 4 vCPUs (AMD EPYC).", "r²SCAN relaxation of the glass in the DFT code, 6 runs (120 atoms): 118 to 1,053 s each on 16 vCPUs (AMD EPYC, Intel Xeon).", "levels of the glass in the DFT code, once with HSE06 and twice with dielectric-dependent PBE0, 6 runs (120 atoms): 264 to 503 s each on 16 vCPUs (AMD EPYC, Intel Xeon).", "melt and quench of the insulator on the channel with PET-MAD, 10 runs (285 atoms): 731 to 1,757 s each on 16 vCPUs (AMD EPYC, Intel Xeon).", "r²SCAN relaxation of the stack in the DFT code, 10 runs (381 atoms): 177 to 493 s each on 16 vCPUs (AMD EPYC, Intel Xeon)."]}